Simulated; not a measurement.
{"title": "Selective deposition: a molecule's loss from a full layer of butanal on bare Pt(111), by H₂ [hydrogen]", "notation": "A star marks what is bound to the surface. Where an atom or a bond is called the face's, it may be the layer's.", "scope": "Only a few sorts of loss were searched, and “the by-product” is whatever leaves the layer. The co-reactant has to react within the layer. Any that splits elsewhere on the metal and diffuses in is left out. No other isomer of what leaves was searched.", "series": [{"series": "Selective deposition: a molecule's loss from a layer of butanal on each surface, by H₂ [hydrogen]", "what_changes": "the surface"}, {"series": "Selective deposition: a molecule's loss from a layer of each inhibitor on bare Pt(111), by H₂ [hydrogen]", "what_changes": "the inhibitor"}, {"series": "Selective deposition: a molecule's loss from a layer of butanal on bare Pt(111), by each co-reactant", "what_changes": "the co-reactant"}], "method": {"slab": "The slab was cut from the bulk crystal, with 4 atomic layers. The lowest 2 are held at the bulk's places. Its pattern was then repeated in a wider cell. It carries a layer of C₄H₇O from butanal, held by C–Pt and O–Pt bonds (butanal → C₄H₇O* + ½ H₂), with 9 in the cell, or 5.4 per nm². Learned potentials proposed that packing, and it's full by our own criterion. For each sort of loss up to three molecules were tried, from the half that the potential finds better held (or the nearest pairs, for a disulfide), and the easiest is given. A weaker one may go sooner, and the last ones later. For this record DFT relaxed all but the 50 held atoms of the slab's 208 (Pt₁₀₀C₃₆H₆₃O₉), in a periodic cell of 13.88 by 13.88 Å at 120° (1.67 nm²) that is 30 Å high.", "dft": "Plane-wave PAW DFT, with a cutoff of 570 eV (around which the plane waves fade out), a 2×2 mesh of k-points shifted from Γ by 0.5 and 0.5 of a step, Gaussian smearing of 0.2 eV and a dipole correction. Each gas is one molecule in a box, at the same cutoff. Structures were converged on r²SCAN+rVV10's own forces, to 0.03 eV/Å unless a doubt says otherwise, by our optimiser, in which a learned potential only chooses the next point. Each energy is then a single point with a search for lower electronic states, magnetic ones included. The values in optB88-vdW, rev-vdW-DF2 and RPBE are such single points on r²SCAN+rVV10's structures, and not those methods' own minima or saddles. RPBE has no dispersion term, so can put a state that dispersion binds, as it does a large adsorbed molecule, far too high.", "search_for_poses": "The bound state is the lowest unreacted one that the searches for reactions met, so only places near the reacting sites were tried.", "search_for_reactions": "The sorts of reaction were chosen by rule, from the molecule's groups and the face's sites. Each was searched with the potential PET-MAD (PET-MAD-S 1.6, learned from r²SCAN without spin), with D3(BJ) added, from many docked starts at a few sites of each kind, by climbing from half-made bonds and by driving them. DFT followed the likeliest paths of the likeliest sorts, going by their tops and by how firmly their products are held. A product is its own path's, where one was joined, and a lower one may lie at another site. A saddle has a negative curvature in DFT, and was followed down on both sides unless its outcome says otherwise. No barrier was searched for between the gas, the bound state and a path's own start. A lower path, or another reaction altogether, may exist.", "warnings": "The optimiser's points go through the program's interface for dynamics, which can warn of a trajectory's energy whenever the search jumps to an unrelated structure. A real change of electronic state at a given structure shows against its single point, and is then listed as a doubt.", "states": "All of these are r²SCAN+rVV10's, unless a key names another method. An atom's number is its place in the cell, and a bonded neighbour is any atom within about 1.3 times the sum of the covalent radii, which at a saddle can be a mere contact. An imaginary wavenumber is from DFT's curvature along a direction that the optimiser's model gave, so its size is a lower limit. The dipole is the whole cell's, and is positive where its positive end is on top. Lists of vibrations hold the other atoms still, and so can give a smaller imaginary one. Positions are those of the molecule and the atoms that hold it, with the vacuum along +z."}, "known_errors": ["This method's transition states missed our check against measurements: r²SCAN+rVV10 put 18 of 19, mostly of small molecules on silicon and metals, lower against the gas than experiments do, and was off by 0.38 eV on average (76% of their mean size, or 3.7 decades in a rate at 250 °C), and rev-vdW-DF2 by 0.30 eV (59%). A second check judged r²SCAN+rVV10's mean errors by pass marks that we fixed beforehand. Its measurements are mostly of small molecules, and its desorptions mostly of weakly bound ones, near 200 K. The 55 free-energy barriers to desorption from metals were 22% off, mostly too high, which passes, but is no better than guessing one value for all (rev-vdW-DF2 was 30% off, mostly too low, and misses). Without Au and Ag r²SCAN+rVV10's error is 32%, which would miss. The 31 on bare oxides and graphite were 18% off, which passes (rev-vdW-DF2 was 29% off, and misses). The 20 prefactors of desorption were 1.5 decades off, mostly too high, which only just passes, but is no better than guessing one value for all. The 16 free-energy barriers to a first reaction on metals were 26% off, mostly too low, which misses (rev-vdW-DF2 was 26% off, mostly too low, and misses). The 14 free-energy barriers to a layer's decomposition on metals were 51% off, mostly too high, which misses, and is no better than guessing one value for all (rev-vdW-DF2 was 50% off, and misses). The worst was four times too high, in a perfect layer that left its fragments no free site, and 3 more layers gave no value. The 10 chances that a precursor reacts at a collision were 4.2 decades off, too high in 8, which misses, and is no better than guessing one value for all (rev-vdW-DF2 was 4.0 decades off, too high in 8, and misses). About half of those references are our estimates from the dose that saturates a face, whereas the calculation is for its best site. The 12 chances that H₂ or CH₄ reacts at a collision with a metal were 1.6 decades off, too high in 12, which passes (rev-vdW-DF2 was 1.0 decades off, too high in 10, and passes). The 43 full layers' densities were 27% off, which misses. On metals the outcome was right for 42 of 43 molecules that react on heating, and 18 of 27 that leave whole, which misses. Another 5 of its slowest cases hadn't ended. No rate was checked for a precursor of Mo, Ru or Hf, on a native oxide, or for any precursor on a layer.", "Outside the rates, energies are electronic ones, extrapolated to no smearing, with no zero-point, thermal or entropy terms and no spin–orbit coupling. They hold for this slab and coverage, and the slab's size wasn't varied for this case.", "The layer is one small, perfect patch, and its neighbours' rearranging adds noise to every energy. A molecule beside a gap, a step or an earlier loss may go much sooner. One that has made further bonds to the face or to its neighbours, which this layer leaves out, may go much later.", "These are calculated steps on ideal slabs, and no forecast of whether or where a film grows, even where the methods agree. A rule that we built on such steps called 22 of 50 published cases of selective deposition rightly (44%), where always saying “no selectivity” gets 25."], "doubts": ["Some of these results are doubtful; see the notes after them."], "reactions": [{"sort": "the group's replacement by the co-reactant", "equation": "C₄H₇O* + H₂ → butanal + H*", "outcome": "DFT joined no sound path from the reactants to the product. A proposed top converged to a saddle, which wasn't followed down.", "doubts": ["Some of these results are doubtful; see the notes after them."], "values": [{"quantity": "energy of the highest saddle, from the reactants apart", "eV": {"r²SCAN+rVV10": 0.54, "optB88-vdW": 0.69, "rev-vdW-DF2": 0.63, "RPBE": 0.91}, "agreement": "The slab's 3 methods with dispersion agree on the sign, and span 0.15 eV, or 28% of r²SCAN+rVV10's value. RPBE, without dispersion, has the same sign as r²SCAN+rVV10."}, {"quantity": "reaction energy with the by-product in the gas, from the reactants apart", "eV": {"r²SCAN+rVV10": 0.74, "optB88-vdW": 0.81, "rev-vdW-DF2": 0.6, "RPBE": -0.86}, "agreement": "The slab's 3 methods with dispersion agree on the sign, and span 0.21 eV, or 28% of r²SCAN+rVV10's value. RPBE, without dispersion, has the opposite sign to r²SCAN+rVV10."}], "states": [{"state": "the saddle", "lengths_Å": {"H210–C104": 1.33, "H209–H210": 2.28, "H209–Pt99": 3.27, "C104–Pt99": 2.25, "O105–Pt82": 2.93}, "imaginary_wavenumber_per_cm": 261, "bonded_neighbours_Å": {"Pt82": "9 Pt at 2.70 to 2.86", "Pt99": "H210 1.66, C104 2.25, 9 Pt at 2.76 to 2.92", "C104": "O105 1.21, H210 1.33, C103 1.50, Pt99 2.25", "O105": "C104 1.21", "H209": "Pt98 1.55", "H210": "C104 1.33, Pt99 1.66"}, "bader_charges_e": {"Pt82": -0.02, "Pt99": 0.02, "C104": 0.94, "O105": -1.16, "H209": 0.0, "H210": 0.04}, "work_function_eV": 4.03, "dipole_e_Å": 1.67}, {"state": "the surface after the step", "is": "a minimum", "lengths_Å": {"H209–Pt76": 1.75}, "bonded_neighbours_Å": {"Pt76": "H209 1.75, 9 Pt at 2.73 to 2.88", "Pt91": "H209 1.74, 9 Pt at 2.75 to 2.87", "H209": "Pt91 1.74, Pt76 1.75"}, "bader_charges_e": {"Pt76": -0.03, "Pt91": -0.05, "H209": -0.04}, "work_function_eV": 4.11, "dipole_e_Å": 1.58, "other_bonds_since_the_reactants": "Pt91–H209 formed"}], "vibrations_at_its_top": {"method": "r²SCAN+rVV10, harmonic, with imaginary wavenumbers written as negative", "note": "The whole molecule that moves in these is another of the layer's. Of the one that reacts, only the atoms at or beside its changing bonds move.", "moving_atoms": "C5H10O2Pt", "zero_point_energy_less_the_reactants_eV": 0.11, "wavenumbers_per_cm": [3108, 3088, 3083, 3026, 3017, 2999, 2964, 2917, 2296, 1790, 1689, 1622, 1499, 1487, 1467, 1401, 1386, 1359, 1324, 1275, 1209, 1165, 1103, 1082, 1075, 1049, 955, 940, 877, 848, 846, 784, 695, 674, 539, 487, 485, 449, 381, 327, 313, 291, 225, 190, 167, 165, 160, 134, 132, 114, 106, 100, 57, -230]}, "positions_Å": {"the saddle": "Pt82 -2.65 11.27 12.73; Pt91 1.46 8.84 13.09; Pt98 -6.83 8.79 12.81; Pt99 -5.41 11.29 12.95; C103 -5.91 12.27 16.06; C104 -4.96 11.55 15.14; O105 -3.81 11.30 15.42; C113 0.74 9.42 18.28; C114 -0.15 9.55 17.06; C115 0.55 9.95 15.76; C116 1.23 8.78 15.06; O117 1.62 7.83 15.70; H118 1.15 10.39 18.58; H119 1.58 8.74 18.09; H120 0.18 9.03 19.13; H121 -0.68 8.61 16.88; H122 -0.94 10.29 17.25; H123 1.34 10.70 15.93; H124 -0.15 10.42 15.06; H209 -6.74 8.64 14.34; H210 -5.65 10.64 14.46", "the surface after the step": "Pt76 0.14 6.41 12.82; Pt82 -2.67 11.28 12.75; Pt91 1.49 8.85 12.87; Pt99 -5.43 11.27 13.01; C103 -5.98 11.99 15.90; C104 -4.94 11.54 14.91; O105 -3.80 11.33 15.25; H209 0.59 7.75 13.86"}, "notes_on_the_results": {"doubts": ["Its saddle is DFT's version of a proposed path's top, and wasn't joined to the reactants and the product, so a higher one may lie on the way.", "One of the potential's lowest adsorbed complexes reacted as DFT relaxed it, by this step or another, so there may be a way with no barrier."]}}], "rates": {"about": "Rates are by transition-state theory, from each named method's energies on r²SCAN+rVV10's structures, with a value for each temperature. The spread is the range of the methods' logarithms. rev-vdW-DF2 and optB88-vdW are close kin, so their agreement shows little. Gases are ideal, with their translation, rigid rotation, symmetry number and spin. Calculated vibrations are r²SCAN+rVV10's harmonic ones, of the whole molecule and of the surface's light atoms that it engages. A small imaginary one counts as real, and any under 50 cm⁻¹ is raised to that. Every site is taken to cover 0.2 nm², to match the calculated one, to ignore its neighbours and to trap each molecule that strikes it while it's empty. Desorption follows from that by detailed balance. “At once” marks a constant over kT/h, about 10¹³ s⁻¹, where this theory fails and no spread is given. A reaction's rate is how fast an unreacted site is converted for good, if that were its only reaction. A layer's group that leaves as a molecule counts as lost only once it's in the gas. The rate includes the wait for a molecule, so it can't exceed the collisions, and methods that all reach that limit may still differ on the barrier. Tunnelling, other conformers and a weakly bound molecule's free gliding are left out, so the spread isn't the whole error. These are single steps on an ideal face, and not rates of growth.", "celsius": [150, 250, 350, 450], "gas_pressure_Pa": 10, "log10_collisions_with_a_site_per_second": [5.3, 5.2, 5.2, 5.1], "reactions": [{"equation": "C₄H₇O* + H₂ → butanal + H*", "vibrations": "calculated", "log10_chance_that_a_colliding_molecule_reacts_before_it_leaves": {"r²SCAN+rVV10": [-9.7, -8.4, -7.4, -6.7], "rev-vdW-DF2": [-10.8, -9.2, -8.1, -7.3], "optB88-vdW": [-11.4, -9.7, -8.6, -7.7], "spread": [1.7, 1.3, 1.2, 1.0]}, "log10_rate_per_site_per_second": {"r²SCAN+rVV10": [-4.5, -3.1, -2.2, -1.6], "rev-vdW-DF2": [-5.5, -4.0, -2.9, -2.2], "optB88-vdW": [-6.2, -4.5, -3.4, -2.6], "spread": [1.7, 1.4, 1.2, 1.0]}}]}, "notes_on_the_results": {"doubts": ["The layer is crowded, in that its weakest molecule gains 0.7 eV less than a lone one in r²SCAN+rVV10. Any one molecule's loss can relieve that, so a fast loss may only thin the layer.", "No bound state of the whole molecule was found."]}, "run_times": ["r²SCAN+rVV10 relaxation, with the learned potential PET-MAD choosing the steps, 6 runs (197 to 210 atoms): 304 to 798 s each on 16 vCPUs (AMD EPYC, Intel Xeon).", "a run of the DFT code that needed more memory, 4 runs (208 to 210 atoms): 1,027 to 2,515 s each on 16 vCPUs (AMD EPYC, Intel Xeon).", "r²SCAN+rVV10 single point, with a search for lower electronic states, 4 runs (208 to 210 atoms): 1,518 to 1,931 s each on 32 vCPUs (AMD EPYC, Intel Xeon).", "r²SCAN+rVV10 relaxation of a molecule in the DFT code, with the learned potential PET-MAD choosing the steps, 2 runs (2 to 13 atoms): 11 to 38 s each on 8 vCPUs (AMD EPYC, Intel Xeon).", "r²SCAN+rVV10 single point of a molecule in the DFT code, with a search for lower electronic states, 2 runs (2 to 13 atoms): 14 to 47 s each on 8 vCPUs (AMD EPYC, Intel Xeon).", "search for the step's paths with the learned potential PET-MAD and D3(BJ) (210 atoms): 10,714 s on 32 vCPUs (AMD EPYC).", "r²SCAN+rVV10 search for saddles and their ends in the DFT code, with the learned potential PET-MAD choosing the steps (210 atoms): 54,118 s on 16 vCPUs (Intel Xeon).", "r²SCAN+rVV10 single point, with a search for lower electronic states, 4 runs (197 to 210 atoms): 2,278 to 4,514 s each on 16 vCPUs (AMD EPYC, Intel Xeon).", "search for the lowest product with the learned potential PET-MAD and D3(BJ) (210 atoms): 469 s on 32 vCPUs (AMD EPYC).", "r²SCAN+rVV10 search near a path's top in the DFT code, with the learned potential PET-MAD choosing the steps, 2 runs (210 atoms): 538 to 2,379 s each on 16 vCPUs (AMD EPYC, Intel Xeon).", "rev-vdW-DF2 single point, with a search for lower electronic states, 3 runs (197 to 210 atoms): 1,018 to 2,032 s each on 16 vCPUs (AMD EPYC, Intel Xeon).", "optB88-vdW single point, with a search for lower electronic states, 3 runs (197 to 210 atoms): 1,070 to 3,320 s each on 16 vCPUs (AMD EPYC, Intel Xeon).", "RPBE single point, with a search for lower electronic states, 3 runs (197 to 210 atoms): 1,034 to 2,017 s each on 16 vCPUs (AMD EPYC, Intel Xeon).", "anneals by molecular dynamics, and relaxations with a learned potential, and not DFT (197 atoms): 23 s on one shared H100.", "rev-vdW-DF2 single point of a molecule in the DFT code, with a search for lower electronic states, 2 runs (2 to 13 atoms): 11 to 42 s each on 8 vCPUs (AMD EPYC, Intel Xeon).", "optB88-vdW single point of a molecule in the DFT code, with a search for lower electronic states, 2 runs (2 to 13 atoms): 9 to 41 s each on 8 vCPUs (AMD EPYC, Intel Xeon).", "RPBE single point of a molecule in the DFT code, with a search for lower electronic states, 2 runs (2 to 13 atoms): 6 to 22 s each on 8 vCPUs (AMD EPYC, Intel Xeon).", "r²SCAN+rVV10 force constants by finite differences in the DFT code, 6 runs (197 to 210 atoms): 803 to 12,670 s each on 16 vCPUs (AMD EPYC, Intel Xeon).", "r²SCAN+rVV10 force constants by finite differences in the DFT code, 2 runs (2 to 13 atoms): 23 to 895 s each on 8 vCPUs (AMD EPYC, Intel Xeon)."]}